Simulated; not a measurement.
{"formula": "Pt3TeS8", "space_group": "R-3m", "property": "electric field gradients and quadrupole couplings", "method": {"name": "r²SCAN+rVV10", "program": "dft", "known_error": "In our tests on 74 crystals, 83 quadrupole couplings of various elements lay typically 10% from the measured ones, and within 25% four times in five, though small ones can be far off."}, "notes": ["The gradients are for atoms at rest. Vzz is the tensor's principal value of largest size. A coupling is the size of eQVzz/h, for the isotope's tabulated quadrupole moment Q (Stone, IAEA, INDC(NDS)-0833, 2021). A site's number counts its element's sites in the structure's order.", "Spin–orbit coupling is left out, which can move the gradients at and beside Pt and Te. In our tests it moved some heavy elements' by next to nothing, and Bi's in Bi₂Se₃ by over half.", "The remaining notes are on the crystal's structure and ground state.", "Without spin–orbit coupling, a narrow gap in r²SCAN+rVV10 of a compound of Sb, Te, Hg or Tl can be too wide as well as too narrow."], "values": {"sites": {"Pt": {"Vzz_1e21_V_per_m2": null}, "Te": {"Vzz_1e21_V_per_m2": 10.1, "asymmetry": 0.0}, "S1": {"Vzz_1e21_V_per_m2": -6.48, "asymmetry": 0.0, "Vzz_axis": "along c", "isotope": "33S", "quadrupole_coupling_size_MHz": 10.9, "highest_NQR_line_MHz": 5.43}, "S2": {"Vzz_1e21_V_per_m2": 4.83, "asymmetry": 0.75, "Vzz_axis": "at right angles to c", "isotope": "33S", "quadrupole_coupling_size_MHz": 8.11, "highest_NQR_line_MHz": 4.42}}}, "structure": {"cell": {"a": 7.125, "c": 17.162}, "sites": [["Pt", "9d", 0.5, 0, 0.5], ["Te", "3b", 0, 0, 0.5], ["S", "6c", 0, 0, 0.2389], ["S", "18h", 0.1519, 0.8481, 0.0866]], "relaxed_in": "r²SCAN+rVV10", "starting_structure": "a calculated one from the Alexandria database"}, "ground_state": {"method": "r²SCAN+rVV10", "program": "dft", "energy_above_hull_meV_per_atom": 78, "magnetic_order": "none"}, "notes_on_the_results": {"notes": ["In 10²¹ V/m², Vzz comes out as −7.48 (asymmetry 0.14) at Pt. That isn't given as a value, since it's what is left of large parts that cancel, on which our codes have disagreed.", "By Löwdin's projections, S1's p orbital along the axis of Vzz holds 1.57 electrons, and the two across it 1.42 each on average; S2's p orbital along the axis of Vzz holds 1.41 electrons, and the two across it 1.51 each on average. These counts move charge from anions to cations, so they compare only between sites with like neighbours, and to about 0.03 electron. In our tests an imbalance of under 0.2 electron followed the gradient poorly.", "The remaining notes are on the crystal's structure and ground state.", "The crystal's relaxation began in space group C2/m with 12 atoms in the primitive cell, and ended within 0.03 Å of the higher symmetry of space group R-3m."]}, "run_times": {"this_property": ["r²SCAN+rVV10 single point with electric field gradients (12 atoms, 162 k-points): 9 s on 16 vCPUs (AMD EPYC).", "r²SCAN+rVV10 single point (12 atoms, 162 k-points): 12 s on 16 vCPUs (AMD EPYC).", "Together these used 5.6 vCPU-minutes."]}}